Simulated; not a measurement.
{"formula": "Ca4Mg3H14", "space_group": "P-62m", "property": "Bader charges", "method": {"name": "r²SCAN, with Bader's analysis of the density", "program": "our DFT code", "known_error": "In our tests on over 100 crystals, our DFT code's and VASP's mean charges of an element differed by 0.01 e in the median, and by about 0.3 e at most, in perchlorates, where our DFT code's match a calculation with all the electrons."}, "notes": ["Sites are numbered by element in the order of the structure's list, and are given only where an element's atoms differ by 0.05 e or more.", "A Bader charge is not an oxidation state: in a salt it's usually smaller, and in an alloy it also counts how the atoms share the space.", "Our own script averages the atoms' charges, and gives any maximum of the density on a bond between two like atoms of a non-metal or metalloid to those atoms.", "The remaining notes are on the crystal's structure and ground state.", "The gap in r²SCAN is typically 20 to 30% too narrow, by our tests."], "structure": {"cell": {"a": 6.208, "c": 6.859}, "sites": [["Ca", "2c", "1/3", "2/3", 0], ["Ca", "2e", 0, 0, 0.2334], ["Mg", "3g", 0.4419, 0, 0.5], ["H", "2d", "1/3", "2/3", 0.5], ["H", "3f", 0.7372, 0, 0], ["H", "3g", 0.7691, 0, 0.5], ["H", "6i", 0.3883, 0, 0.2247]], "relaxed_in": "r²SCAN", "starting_structure": "a calculated one from the Materials Project"}, "values": {"mean_charges_e": {"Ca": 1.49, "Mg": 1.68, "H": -0.79}, "charges_of_unlike_sites_e": {"Ca1": 1.52, "Ca2": 1.47, "H1": -0.88, "H2": -0.73, "H3": -0.8, "H4": -0.77}, "mean_basin_volumes_Å3": {"Ca": 13.3, "Mg": 5.6, "H": 11.3}}, "ground_state": {"method": "r²SCAN", "program": "our DFT code", "energy_above_hull_meV_per_atom": 1, "magnetic_order": "none"}, "run_times": {"this_property": ["Our DFT code, r²SCAN single point with Bader charges (21 atoms, 6×6×6 k-mesh): 22 s on 4 vCPUs (AMD EPYC)."]}}